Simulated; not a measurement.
{"material": "amorphous Hf₇₈W₂₂ oxide", "nominal_atomic_percent": {"Hf": 24.22, "O": 68.94, "W": 6.83}, "how_its_cells_were_made": "The learned potential PET-MAD-S 1.6 cooled 6 melts of about 102 atoms (starting temperature 4200 to 4500 K) at 92 to 99 K/ps, with its pressure corrected to DFT's, to 45% of their starting temperature, and then to 300 K in a few ps. VASP, in r²SCAN+rVV10 without spin, then relaxed each glass's atoms and volume at 0 K. Springs kept the hot anions from pairing. So fast a quench leaves more disorder than a real glass has, and the composition may really crystallise or unmix.", "cell": "Number 3 of 6. One cell's values scatter about the glass's.", "atoms_in_the_cell": {"Hf": 25, "O": 71, "W": 7}, "structure": {"method": "A learned potential's quench, last relaxed in r²SCAN+rVV10 by our DFT code.", "cubic_cell_side_angstrom": 11.398, "positions_angstrom": {"Hf": [[5.3, 9.46, 8.04], [4.97, 10.7, 1.34], [6.83, 6.5, 7.67], [5.7, 2.64, 4.23], [6.17, 1.54, 9.7], [4.7, 2.62, 0.8], [4.65, 6.15, 5.43], [8.06, 5.73, 4.19], [1.69, 6.46, 4.94], [11.27, 5.21, 2.5], [0.79, 2.5, 0.15], [7.91, 3.19, 1.89], [4.59, 4.38, 8.93], [9.64, 0.92, 9.51], [6.4, 0.7, 6.46], [8.26, 3.07, 7.39], [7.91, 4.42, 10.13], [4.57, 9.18, 4.81], [4.53, 6.64, 1.87], [6.25, 7.38, 10.85], [2.56, 4.18, 2.46], [11.28, 1.69, 6.27], [8.8, 6.44, 1.06], [3.13, 3.19, 5.97], [7.03, 8.78, 2.56]], "O": [[7.75, 1.18, 8.1], [1.32, 0.67, 2.84], [9.31, 10.26, 10.09], [8.53, 10.07, 3.43], [6.33, 9.81, 10.35], [0.4, 3.42, 1.88], [5.04, 5.65, 7.42], [3.99, 3.03, 7.66], [6.83, 0.87, 4.3], [8.35, 5.08, 7.93], [1.55, 7.87, 11.01], [9.03, 7.48, 7.46], [0.59, 7.16, 3.33], [11.06, 5.24, 8.29], [10.78, 1.25, 11.06], [0.52, 9.38, 1.64], [6.84, 6.09, 5.67], [8.25, 6.48, 10.54], [6.83, 3.17, 0.02], [4.55, 2.86, 10.24], [10.81, 0.82, 7.92], [3.16, 7.76, 5.22], [3.03, 10.5, 4.44], [2.68, 2.67, 0.96], [2.77, 5.24, 6.09], [3.42, 5.83, 3.54], [4.0, 0.67, 2.43], [6.18, 5.63, 9.64], [5.49, 0.12, 8.4], [3.33, 2.72, 3.72], [10.35, 0.62, 4.78], [7.82, 0.73, 10.71], [8.92, 4.43, 0.48], [5.37, 8.01, 6.52], [5.36, 10.37, 6.19], [6.52, 8.08, 8.83], [8.16, 8.59, 0.65], [8.17, 11.19, 5.93], [1.23, 10.38, 9.74], [9.61, 5.5, 5.47], [1.82, 1.55, 5.39], [4.83, 4.18, 5.15], [1.08, 4.68, 4.03], [7.11, 10.75, 1.41], [1.71, 2.43, 9.64], [5.24, 0.76, 0.0], [9.86, 2.97, 6.26], [4.41, 6.82, 11.23], [2.57, 5.02, 9.14], [9.15, 2.94, 9.35], [10.76, 6.81, 1.16], [6.54, 3.34, 8.75], [1.11, 3.26, 7.2], [1.65, 5.69, 1.45], [3.33, 10.17, 0.16], [6.91, 2.68, 6.0], [3.55, 9.0, 8.87], [4.57, 1.49, 5.49], [6.08, 2.32, 2.25], [5.5, 8.64, 1.17], [4.4, 4.56, 1.57], [2.9, 8.03, 2.03], [0.2, 4.15, 10.53], [5.56, 10.03, 3.29], [0.22, 7.02, 6.32], [8.38, 7.32, 3.07], [5.52, 7.49, 3.7], [9.3, 4.91, 2.74], [7.07, 4.15, 3.52], [6.65, 6.43, 1.32], [8.77, 1.64, 2.81]], "W": [[1.14, 7.79, 1.59], [2.71, 0.78, 3.83], [8.64, 0.28, 4.19], [10.17, 6.21, 7.03], [2.42, 9.31, 10.3], [7.85, 10.26, 11.15], [1.15, 3.99, 8.94]]}}, "density": {"method": "The volume that VASP's r²SCAN+rVV10 gave after the learned potential's quench.", "known_error": "It was 4% from the measured density (root mean square) in 45 oxide glasses and dense films.", "g_per_cm3": 7.72}, "thermal_conductivity": {"method": "Calculated by the harmonic theory of Allen and Feldman, in r²SCAN+rVV10 without spin, by our plane-wave PAW DFT code. That relaxed the cell's atoms again at its volume, to 0.003 eV/Å, and found its force constants by perturbation theory, at 500 eV and Γ. They were interpolated to 4×4×4 wavevectors, with the long-ranged forces of the Born charges. A mode's diffusivity sums its couplings to the others by the heat flux, and we gave that sum's delta function a Gaussian's standard deviation of 1.1 meV, which is four spacings of the lower half of the modes. The modes have Bose–Einstein statistics, and the structure is frozen at every temperature. Anharmonicity, the long free paths of sound waves, any electrons' heat and a film's interfaces are left out.", "known_error": "It usually reads low, and it failed its check on films. For about 55 bulk oxide glasses at room temperature, it gave a median 0.8 of the measured value, and 0.65 to 1.1 for eight in ten. About a quarter of those were measured as diffusivities, which we multiplied by our own heat capacities. For 19 oxide and nitride films the median was 0.8 too, but that range was 0.5 to 1.6, and it predicted the changes between one laboratory's films no better than assuming none. In–Zn and In–Ga–Zn oxides read 0.45 to 0.75, and no oxide of Hf or Zr could be checked. Other temperatures are nearly unchecked, and the cold values can be much lower still, as Si₃N₄'s was at 100 K.", "at_300_k_w_per_m_k": 0.575, "along_x_y_and_z_at_300_k_w_per_m_k": [0.516, 0.574, 0.635], "by_temperature_w_per_m_k": {"100 K": 0.291, "150 K": 0.391, "200 K": 0.469, "250 K": 0.53, "300 K": 0.575, "400 K": 0.634, "500 K": 0.669, "600 K": 0.69}}, "dielectric_response": {"method": "Perturbation theory in r²SCAN+rVV10 by our DFT code, on a shifted 2×2×2 mesh, with the ions' part from the harmonic modes at Γ. One soft mode can dominate that part in a cell.", "known_error": "These weren't themselves checked against measurements. In 356 oxide cells both constants were a median 2% above those of a method in VASP, whose static constant erred by about 25% against measured oxides. That one was 1.6 to 1.8 times too high for five of nine films with much La or Zr, and only 0.4 to 0.6 of the four highest measured constants, those of Nb₂O₅, SrTa₂O₆, LaLuO₃ and a bismuth borate.", "electronic_dielectric_constant": 3.81, "static_dielectric_constant": 13.9, "mean_born_charges_e": {"Hf": 4.83, "O": -2.23, "W": 5.34}}, "run_times": ["r²SCAN+rVV10 relaxation, perturbation theory with a field and Allen–Feldman sums in our DFT code (103 atoms): 954 s on 16 vCPUs (AMD EPYC)."]}